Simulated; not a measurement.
{"formula": "Sr3Cr2O7", "space_group": "I4/mmm", "property": "phonon spectrum", "method": {"name": "harmonic phonons by finite displacements in r²SCAN+U", "program": "The DFT code for the forces and phonopy 4.13 for the interpolation, with our own scripts for the force constants and sums", "known_error": "Our tests against measurement had no spectrum whose electrons changed their state."}, "notes": ["Wavevectors q are in the reciprocal axes of the conventional cell.", "The remaining notes are on the crystal's structure and ground state.", "r²SCAN+U can choose the wrong magnetic order, or give one to a crystal that really has none."], "caution": "Some of these results are doubtful; see the notes after them.", "structure": {"cell": {"a": 3.854, "c": 19.803}, "sites": [["Sr", "2a", 0, 0, 0], ["Sr", "4e", 0, 0, 0.1817], ["Cr", "4e", 0, 0, 0.4041], ["O", "2b", 0, 0, 0.5], ["O", "4e", 0, 0, 0.3088], ["O", "8g", 0, 0.5, 0.0949]], "relaxed_in": "r²SCAN+U (U = 1 eV on Cr)", "starting_structure": "a calculated one, made by putting other elements into a structure from the Materials Project or the Crystallography Open Database and relaxing it with the learned potential PET-OMat"}, "values": {"has_imaginary_modes": null, "highest_frequency_cm-1": null, "mean_frequency_cm-1": null, "zero_point_energy_meV_per_atom": null, "vibrational_entropy_J_per_K_mol_atoms": null, "isochoric_heat_capacity_J_per_K_mol_atoms": null}, "ground_state": {"method": "r²SCAN+U", "program": "dft", "energy_above_hull_meV_per_atom": 14, "magnetic_order": "antiferromagnetic", "kind_of_order_is_decided_in_this_method": false}, "notes_on_the_results": {"notes": ["Those differ slightly, which adds to the error of any difference between the runs, and can by itself fail a check.", "The spectrum isn't settled, since shifts of the atoms by about 0.003 Å changed the energy or the moments by more than harmonic forces allow.", "So the following numbers, which the forces give all the same, don't count as values. They may be far off, and show neither that the crystal is stable nor that it would distort. They were found by frozen waves at 5 distinct wavevectors, interpolated by phonopy from a superlattice that is at least 7 Å across. Its magnetic state has less symmetry than its space group, as has any distortion that comes with it, which can split modes, and where it makes two kinds of one named point, the softer is listed. The lowest mode is 37 cm⁻¹ at the zone-boundary point q = (0, 0, 1).", "At Γ the optical modes are at 57, 105, 116, 118, 177, 177, 178, 178, 181, 189, 206, 244, 248, 255, 279, 294, 305, 313, 326, 331, 332, 344, 347, 354, 384, 482, 489, 503, 518, 529, 535, 588 and 622 cm⁻¹. The whole spectrum's top is 1120 cm⁻¹.", "On the zone's boundary, where a wave doubles the cell, the lowest mode at each point is 37 cm⁻¹ at q = (0, 0, 1), 89 cm⁻¹ at q = (1/2, 0, 1/2) and 120 cm⁻¹ at q = (1/2, 1/2, 0). The softest has 54% of its kinetic energy on Sr, 27% on Cr and 18% on O, and moves the atoms mostly perpendicular to c.", "With every imaginary mode, which is 0.2% of all, taken as a real one of the same size, the sums over the zone give a mean frequency of 327 cm⁻¹, a zero-point energy of 60.8 meV per atom, and at 298 K an entropy of 20.9 and a heat capacity of 19.9 J/(K·mol of atoms).", "The remaining notes are on the crystal's structure and ground state.", "The magnetic order is undecided, since a last start reached a state below the one that is given, and no other orders were tried there.", "Relaxed from bonds that are long and short in turn from ion to ion, which the starting structure's symmetry forbids, the crystal reaches a state with opposed spins that lies 18.5 meV per Cr below the state that is given, with a gap of about 0.5 eV. That shifts atoms by up to 0.05 Å, and the gain includes any tilts or other moves that come with it. So it would distort, and the values are the undistorted crystal's.", "In our tests on oxides of tetravalent or pentavalent Cr, so narrow a gap in r²SCAN with a U was typically a quarter of HSE06's. So it may be several times too narrow, though the only one that we could set against measurement was too wide."]}, "run_times": {"this_property": ["r²SCAN+U single point, 54 runs (spin-polarised): from 36 s (24 atoms, 256 k-points) to 16 min (48 atoms, 128 k-points) on 16 vCPUs (AMD EPYC), summing to 4.9 h.", "PBEsol+U single point, 12 runs (24 atoms, spin-polarised): from 13 s (24 k-points, light settings) to 33 s (36 k-points) on 4 vCPUs (AMD EPYC), summing to 4.1 min.", "PBEsol+U single point (24 atoms, 160 k-points, spin-polarised): 27 s on 16 vCPUs (AMD EPYC).", "PBEsol+U search for the lowest filling of the orbitals, 3 runs (24 atoms, 15 k-points, spin-polarised, light settings): 14 s to 2.5 min each on 4 vCPUs (AMD EPYC), summing to 4.6 min.", "PBEsol+U relaxation, 4 runs (24 atoms, spin-polarised): from 18 s (64 k-points, 2 steps) to 37 s (64 k-points, 7 steps) on 16 vCPUs (AMD EPYC), summing to 1.9 min.", "PBEsol+U single point (24 atoms, 36 k-points, spin-polarised): 69 s on 4 vCPUs (AMD EPYC).", "PBEsol+U single point with band energies, 2 runs (24 atoms, 128 k-points, spin-polarised): 33 s (bands at 27 k-points) and 60 s (bands at 99 k-points) on 16 vCPUs (AMD EPYC).", "PBEsol+U DFPT permittivity and Born charges with their ground state (24 atoms, 128 k-points, further k-points of its own for the field's response, spin-polarised): 2.8 min on 16 vCPUs (AMD EPYC).", "phonopy, phonon spectrum and thermal properties from given force constants (12 atoms): 2 s on 4 vCPUs (AMD EPYC).", "Together these used 82 vCPU-hours."]}}